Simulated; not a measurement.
{"formula": "NpRh3H", "space_group": "Pm-3m", "property": "plasma frequency and Fermi velocity", "method": {"name": "r²SCAN", "program": "The DFT code and BoltzTraP2 26.3.1", "known_error": "In our tests on 28 metals, its plasma frequencies missed the measured ones by 13% in the median and were mostly too high, most of all in the magnets Fe and FeSn, at 1.7 and 2.6 times the measured."}, "notes": ["BoltzTraP2 interpolated the bands from 2418 irreducible k-points. The sums over the Fermi surface are at 300 K, without spin–orbit coupling, averaged over magnetic domains. The plasma frequency is Drude's, unscreened. All electrons are taken to have one mean free path λ, which isn't calculated. Correlations that make electrons heavier are left out.", "In reality an actinide's 5f bands are much changed by spin–orbit coupling and by correlation, which are left out, so these figures are only a rough guide wherever those bands reach the Fermi level.", "These are the figures of the magnetic order that is given, and can change much with that order.", "The remaining notes are on the crystal's structure and ground state.", "A partly filled 5f shell has several states in r²SCAN, and a calculation can end in one that is up to 0.1 eV per atom above the lowest, with another gap and another ranking of the magnetic orders. In our tests, r²SCAN's volumes for metals with moments on uranium, plutonium or americium ran from 6% too small to 15% too large.", "The ground state's moments on neptunium are the spins alone, without the orbital moments that spin–orbit coupling brings. The real moments on neptunium, and their order, may be quite different, and in many such metals they vanish.", "DFT can miss strong correlation in the 5f bands of neptunium, so the real states at the Fermi level may be quite different.", "r²SCAN can give a metal moments that are too large, or that the real one lacks, and can choose the wrong order."], "caution": "The crystal's structure or ground state is in some doubt; see the notes after the results.", "structure": {"cell": {"a": 4.07}, "sites": [["Np", "1a", 0, 0, 0], ["Rh", "3c", 0, 0.5, 0.5], ["H", "1b", 0.5, 0.5, 0.5]], "relaxed_in": "r²SCAN", "starting_structure": "a calculated one from the Alexandria database"}, "values": {"plasma_frequency_eV": 4.73, "rms_fermi_velocity_1e5_m_per_s": 3.72, "resistivity_times_mean_free_path_1e-16_ohm_m2": 8.95}, "ground_state": {"method": "r²SCAN", "program": "dft", "energy_above_hull_meV_per_atom": 0, "magnetic_order": "antiferromagnetic", "kind_of_order_is_decided_in_this_method": false}, "notes_on_the_results": {"notes": ["On their own k-mesh, these sums have 0.83 states per eV and atom at the Fermi level.", "The remaining notes are on the crystal's structure and ground state.", "In its magnetic order, a distortion strains the crystal by up to 0.2%, which is averaged out in the structure that is given.", "Its orders lie further apart than couplings of spins could put them, mostly by their fillings of the 5f orbitals, so the order is in doubt."]}, "run_times": {"this_property": ["r²SCAN single point with band energies, 24 runs (10 atoms, 648 k-points, spin-polarised): from 26 s (bands at 69 k-points) to 2.2 min (bands at 385 k-points) on 16 vCPUs, summing to 29 min.", "BoltzTraP2, band interpolation and Boltzmann transport, 5 runs (10 atoms, 14 bands): from 10 s (69 irreducible k-points) to 50 s (2,418 irreducible k-points) on 4 vCPUs (AMD EPYC), summing to 1.8 min.", "Together these used 7.9 vCPU-hours."]}}